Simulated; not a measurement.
{"formula": "Ca2Au2In3", "space_group": "C2/m", "property": "Mössbauer parameters", "of": {"nucleus": "197Au"}, "method": {"name": "r²SCAN", "program": "dft", "known_error": "Those of linear gold(I) were 11 to 38% too small, and those of square-planar gold(III) up to 1.9 mm/s off, most of all where the measured one is near zero."}, "notes": ["Spin–orbit coupling is left out, which can move the gradients at and beside Au and In. In our tests it moved some heavy elements' by next to nothing, and Bi's in Bi₂Se₃ by over half.", "Where the asymmetry is near 1, the signs and Vzz's axis say little.", "The line was fitted to shifts from −1.47 to +2.45 mm/s, so one outside that range may be further off."], "structure": {"cell": {"a": 10.885, "b": 4.479, "c": 7.603, "beta": 113.94}, "sites": [["Ca", "4i", 0.3538, 0, 0.2093], ["Au", "4i", 0.349, 0, 0.7853], ["In", "2a", 0, 0, 0], ["In", "4i", 0.1194, 0, 0.4415]], "relaxed_in": "r²SCAN", "starting_structure": "a calculated one from the Alexandria database"}, "values": {"sites": {"Au": {"isomer_shift_mm_per_s": null, "quadrupole_splitting_mm_per_s": 0.84, "Vzz_1e21_V_per_m2": 6.89, "asymmetry": 0.98}}}, "ground_state": {"method": "r²SCAN", "program": "dft", "energy_above_hull_meV_per_atom": 75, "magnetic_order": "none"}, "notes_on_the_results": {"notes": ["The parameters are for atoms at rest. Velocities are for the γ ray of 77.3 keV. The splitting has the sign of eQVzz, for the ground level's tabulated quadrupole moment Q of +547 mb (Stone, IAEA, INDC(NDS)-0833, 2021).", "At Au the isomer shift comes out as +4.46 mm/s.", "At Au the asymmetry is so near 1 that the quadrupole splitting and Vzz have no sign.", "By Löwdin's projections in the DFT code, Au's d orbitals hold 9.63 electrons, and dxy + dx²−y² − (dxz + dyz)/2 − dz² is +0.01, with z along the axis of Vzz. These counts move charge from anions to cations, so they compare only between sites with like neighbours, and to about 0.03 electron. A positive imbalance makes Vzz more positive, but uneven p orbitals, which aren't counted, often outweigh it.", "The isomer shift is against a source in Pt, from the density at the nucleus by a straight line that is fitted to the measured shifts of 12 sites. It misses those by nearly a fifth of their range, so the shift isn't given as a value."]}, "run_times": {"this_property": ["r²SCAN single point with electric field gradients (7 atoms, 2,673 k-points): 38 s on 16 vCPUs (Intel Xeon).", "r²SCAN single point with electric field gradients on a coarser k-mesh as a check (7 atoms, 1,152 k-points): 1.8 min on 4 vCPUs (Intel Xeon).", "r²SCAN single point (7 atoms, 525 k-points): 12 s on 16 vCPUs (AMD EPYC).", "Together these used 20 vCPU-minutes."]}}